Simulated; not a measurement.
{"formula": "Ba2Ir2ZnSn3", "space_group": "Cm", "property": "plasma frequency and Fermi velocity", "method": {"name": "r²SCAN", "program": "The DFT code and BoltzTraP2 26.3.1", "known_error": "In our tests on 28 metals, its plasma frequencies missed the measured ones by 13% in the median and were mostly too high, most of all in the magnets Fe and FeSn, at 1.7 and 2.6 times the measured."}, "notes": ["BoltzTraP2 interpolated the bands from 2017 irreducible k-points. The sums over the Fermi surface are at 300 K, without spin–orbit coupling. The plasma frequency is Drude's, unscreened. All electrons are taken to have one mean free path λ, which isn't calculated. Correlations that make electrons heavier are left out."], "values": {"plasma_frequency_eV": 2.95, "rms_fermi_velocity_1e5_m_per_s": 4.53, "resistivity_times_mean_free_path_1e-16_ohm_m2": 27.0, "lowest_plasma_frequency_eV": 2.01, "highest_plasma_frequency_eV": 3.75, "resistivity_times_mean_free_path_along_best_axis_1e-16_ohm_m2": 17.6, "resistivity_times_mean_free_path_along_worst_axis_1e-16_ohm_m2": 50.3}, "structure": {"cell": {"a": 12.279, "b": 4.413, "c": 7.671, "beta": 90.27}, "sites": [["Ba", "2a", 0, 0, 0], ["Ba", "2a", 0.1051, 0, 0.5101], ["Ir", "2a", 0.262, 0, -0.0001], ["Ir", "2a", 0.8274, 0, 0.4965], ["Zn", "2a", 0.7441, 0, 0.8101], ["Sn", "2a", 0.3763, 0, 0.7], ["Sn", "2a", 0.3827, 0, 0.3047], ["Sn", "2a", 0.7158, 0, 0.1858]], "relaxed_in": "r²SCAN", "starting_structure": "a calculated one from the Open Quantum Materials Database"}, "ground_state": {"method": "r²SCAN", "program": "dft", "energy_above_hull_meV_per_atom": 40, "magnetic_order": "none"}, "notes_on_the_results": {"notes": ["The plasma frequency is 3.75 eV along b, 2.83 at 2° from c and 2.01 at 2° from the normal to the bc plane, with a root mean square of 2.95. On their own k-mesh, these sums have 0.42 states per eV and atom at the Fermi level.", "The resistivity times λ is 17.6 × 10⁻¹⁶ Ω m² along b, 29.3 at 3° from c and 50.3 at 3° from the normal to the bc plane, with a harmonic mean of 27.0."]}, "run_times": {"this_property": ["r²SCAN single point with band energies, 7 runs (8 atoms, 225 k-points): from 16 s (bands at 112 k-points) to 76 s (bands at 2,017 k-points) on 16 vCPUs (AMD EPYC), summing to 4.1 min.", "BoltzTraP2, band interpolation and Boltzmann transport, 4 runs (8 atoms, 5 bands): from 4 s (112 irreducible k-points) to 17 s (2,017 irreducible k-points) on 4 vCPUs (AMD EPYC), summing to 30 s.", "Together these used 67 vCPU-minutes."]}}